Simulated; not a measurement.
{"step": "CH3OH* → CH3* + OH*", "covered_by": "Cl*, 8 in the cell, or 7.8 a nm²", "face": "Ir(111)", "about": "Part of a network of reactions for the thermal atomic layer deposition of Ir on itself. The slab was cut from the crystal at rev-vdW-DF2's lattice (a = 3.859 Å), and is 11.1 Å thick, with its lowest 67% of atoms held. In rev-vdW-DF2's tests of this slab with Cl, CO and an adatom, a finer k-mesh than the energies' moved an energy of adsorption by up to 0.02 eV (1.0%), a wider cell (where the site was the same) by 0.05 eV (2.3%), and more held layers by 0.06 eV (2.9%), where the percentages are of those energies' mean size.", "method": "Plane-wave PAW DFT in our DFT code. rev-vdW-DF2 made the structures and vibrations, from starts that learned potentials proposed, and r²SCAN+rVV10, optB88-vdW and RPBE are single points on those structures. optB88-vdW is close kin to rev-vdW-DF2, so their agreement shows little. RPBE has no dispersion, so it binds large fragments too weakly, to the slab and to each other. A star marks what is adsorbed. Energies are electronic, with no zero-point energy unless they say so. PET-MAD ran with D3 dispersion. The slab is Ir96, with its lowest 64 atoms held, in a cell of 1.03 nm² by 27.5 Å, with a dipole correction. Its k-mesh is 2×2 shifted for structures and 3×3 shifted for energies, which are extrapolated from a Gaussian smearing of 0.2 eV. Each energy had a search for lower electronic states. rev-vdW-DF2's also tested for a magnet, and the other methods have spin only where it found one. In a bond or a structure the slab's atoms are marked (s) and the layer's (l), and z is from the slab's highest atom under the layer alone. Atoms count as bonded within 1.22 times the sum of their covalent radii plus 0.1 Å, and hollows of different stacking aren't told apart. Wavenumbers are with the slab held still, so by the reduced mass the stretch of a bond to one of its atoms is too low, by up to about half where that atom is much the lighter. The layer is held still too, so the stretch of a heavy atom's bond to one of its light atoms can be several times too low. The layer's copies are spectators, and whatever the equation names is added to them. Every structure has that same count, which stay whole on the slab but are arranged anew, and its energy is taken against the layer alone, as its own search arranged it, which needn't be the lowest way. What is added can squeeze the spectators into the rest of a small cell, which can cost more than on a wide face at this coverage. Only a metal atom that is added, bare or in a complex, may bond to spectators, and not if one of its ligands is their like. Any other bond to one counts as another species, and so as another step. Whether such a layer would form, or last at a process's temperature, isn't tested here. Each reactant and product is at its lowest found, in a cell of its own with the whole layer.", "the_layer_alone_in_rev-vdW-DF2": {"copies_by_their_bonds": {"Cl to 1 Ir": 4, "Cl to 3 Ir": 4}}, "search": "The learned potential PET-MAD began 18 scans and 40 guesses with the bonds half made, tried tops in 112 further arrangements of the spectators, and refined the lowest. DFT tried 2 of its lowest paths, and a lower one may exist. Moves between sites, of the spectators too, are taken to be faster than the step.", "known_errors": ["Against 15 barriers of small molecules on Ru, Rh, Ir and NiAl, derived from measurements (three are those of functionals that match molecular beams, one of them RPBE), the mean absolute error was 0.41 eV (46% of the mean size) in rev-vdW-DF2, 0.50 (55%) in r²SCAN+rVV10, 0.35 (39%) in optB88-vdW and 0.16 (18%) in RPBE. On average rev-vdW-DF2 put the 7 from the gas 0.56 eV (77%) too low, the 5 splittings on the surface 0.29 eV (31%) too low and the 3 recombinations 0.28 eV (22%) too high. In rev-vdW-DF2, 29 differences between them of over 0.2 eV (0.87 on average) were 58% off, and 86% had the right sign. So rev-vdW-DF2 missed our pass mark (0.2 eV and 25%, with differences under 50% off and 85% right in sign). RPBE met it. Trends between faces are barely tested. No measured case had a halogen, a precursor or a large ligand, or was on Mo or a silicide.", "That check is of clean faces. Among spectators only two values were checked, water's binding among O on Ru and CO's barrier to burning among O on Rh (with 0.44 of a layer, against the measured 0.5), and the mean absolute error was 0.18 eV (20% of the mean size) in rev-vdW-DF2, 0.33 (37%) in r²SCAN+rVV10, 0.18 (21%) in optB88-vdW and 0.27 (30%) in RPBE. These are too few for a pass.", "A lower arrangement may exist. A fragment that is no step's reactant has seldom had such a start.", "Of 161 random states and tops on covered faces, a search twice as long from another seed found one lower by over 0.1 eV for 29 (18%), by 1.12 eV at most, and only a higher one for 25. It found one for 1 of the 2 that had none.", "In 14 random cases with no spin in the narrower cells, VASP's r²SCAN+rVV10 gave the saddles' heights over their two ends within 0.008 eV of this program's on average (1.0% of their mean size), and 0.04 eV at worst."], "outcome": "The top is a saddle that was converged on DFT's forces, with a negative curvature along its mode. DFT relaxations from its two sides gave the structures before and after it. Those could stop at 0.05 eV/Å, so either may be a shelf and no true minimum.", "top_above_the_reactants_eV": {"covered": {"r²SCAN+rVV10": 2.88, "optB88-vdW": 2.66, "RPBE": 2.84}, "clean": {"rev-vdW-DF2": 2.15, "r²SCAN+rVV10": 2.31, "optB88-vdW": 2.13, "RPBE": 2.28}}, "top_above_the_free_molecule_eV": {"covered": {"r²SCAN+rVV10": 2.07, "optB88-vdW": 1.96, "RPBE": 3.23, "signs": "agree"}, "clean": {"rev-vdW-DF2": 1.44, "r²SCAN+rVV10": 1.41, "optB88-vdW": 1.41, "RPBE": 2.24}}, "top_above_the_products_eV": {"covered": {"r²SCAN+rVV10": 2.19, "optB88-vdW": 2.03, "RPBE": 2.03}, "clean": {"rev-vdW-DF2": 2.18, "r²SCAN+rVV10": 2.41, "optB88-vdW": 2.16, "RPBE": 2.17}}, "reaction_energy_eV": {"covered": {"rev-vdW-DF2": 0.64, "r²SCAN+rVV10": 0.7, "optB88-vdW": 0.63, "RPBE": 0.81, "range": "0.18 eV, 26% of their mean size (0.07 eV without RPBE)", "signs": "agree"}, "clean": {"rev-vdW-DF2": -0.03, "r²SCAN+rVV10": -0.1, "optB88-vdW": -0.03, "RPBE": 0.11}}, "rise_of_the_top_from_the_clean_face_eV": {"r²SCAN+rVV10": 0.65, "optB88-vdW": 0.55, "RPBE": 0.99, "signs": "agree"}, "rates": {"about": "By transition-state theory, at kT/h over the highest in free energy of the top and the two sides, with no tunnelling, diffusion or count of equivalent paths. Where two fragments meet, a constant is per site, and is to be multiplied by both coverages. The adsorbate's atoms vibrate harmonically on a rigid slab, with imaginary modes and those under 50 cm⁻¹ raised to that, which understates the entropy of what is loosely bound. They leave out the layer's own vibrations and the entropy of its arrangements.", "°C": [200, 300, 400], "forward": {"rev-vdW-DF2_zero_point_change_to_the_top_eV": -0.12, "rev-vdW-DF2_prefactor_over_the_top_at_300_°C_per_s": "6.4e+12", "log10_rate_constant_per_s": {"rev-vdW-DF2": [-14.2, -9.4, -6.1], "r²SCAN+rVV10": [-16.7, -11.5, -7.8], "optB88-vdW": [-14.3, -9.5, -6.1], "RPBE": [-16.3, -11.1, -7.5], "range": [2.5, 2.1, 1.7], "range_without_RPBE": [2.5, 2.1, 1.7]}}, "backward": {"rev-vdW-DF2_zero_point_change_to_the_top_eV": -0.02, "rev-vdW-DF2_prefactor_over_the_top_at_300_°C_per_s": "7.8e+12", "log10_rate_constant_per_s": {"rev-vdW-DF2": [-8.4, -4.6, -2.0], "r²SCAN+rVV10": [-10.2, -6.2, -3.3], "optB88-vdW": [-8.5, -4.8, -2.1], "RPBE": [-8.5, -4.8, -2.1], "range": [1.8, 1.6, 1.3], "range_without_RPBE": [1.8, 1.6, 1.3]}}, "from_the_gas": {"about": "Of an ideal gas that is trapped at every collision, and then either leaves or takes this step, on 15 sites a nm². It assumes a free way to where the path begins, which may be a ready hole in the layer, so the real chance may be orders of magnitude lower.", "collisions_per_site_and_s_at_10_Pa": [14000.0, 13000.0, 12000.0], "log10_chance_per_collision_if_the_way_in_is_free": {"rev-vdW-DF2": [-25.9, -22.0, -19.3], "r²SCAN+rVV10": [-26.1, -22.2, -19.4], "optB88-vdW": [-25.0, -21.3, -18.6], "RPBE": [-38.5, -32.4, -28.1], "range": [13.5, 11.1, 9.5], "range_without_RPBE": [1.1, 0.9, 0.8]}}}, "in_rev-vdW-DF2": {"apart": {"CH3OH*": "O to 1 Ir", "CH3*": "C to 1 Ir", "OH*": "O to 1 Ir"}, "along_the_path": {"before": {"eV_against_the_top_on_the_structures_mesh": -2.44, "parting_C1–O5_Å": 1.45, "bonded": "O to 1 Ir"}, "top": {"eV_against_the_top_on_the_structures_mesh": 0.0, "parting_C1–O5_Å": 2.08, "bonded": "O to 1 Ir"}, "after": {"eV_against_the_top_on_the_structures_mesh": -1.22, "parting_C1–O5_Å": 2.61, "bonded": "C to 1 Ir; O to 2 Ir"}}, "at_the_top": {"bonds_to_the_slab_Å": {"O5–Ir(s)": [2.08]}, "own_bonds_Å": {"C1–H2": 1.09, "C1–H3": 1.09, "C1–H4": 1.09, "O5–H6": 1.01}, "bader_charge_e": -0.05, "bader_charges_e": {"C1": 0.0, "H2": 0.1, "H3": 0.08, "H4": 0.1, "O5": -0.89, "H6": 0.56}, "work_function_eV": {"the_layer_alone": 6.01, "with_it": 5.61}, "wavenumbers_cm-1": "540i 120 180 214 231 299 432 673 748 973 1017 1107 1346 1381 2884 3000 3146 3184", "to_the_nearest_spectators_Å": ["H6–Cl(l) 1.89", "H6–Cl(l) 2.81", "C1–Cl(l) 3.20"], "structure_Å": "C1 0.00 0.00 2.70; H2 0.35 -1.01 2.48; H3 0.48 0.47 3.56; H4 -1.06 0.21 2.58; O5 0.86 1.65 1.76; H6 1.74 1.36 2.17; Ir(s) 0.51 0.41 0.13; Cl(l) 3.34 0.37 2.38; Cl(l) 3.42 3.60 1.90; Cl(l) -2.22 -2.19 1.96"}}, "notes": ["In RPBE the reactant lies above the free molecule at this structure, so barriers and rates from that state mean little there."], "run_times": ["a search for a fragment's layers with the learned potential PET-MAD (112 atoms): 2,053 s on 16 vCPUs (AMD EPYC).", "anneals by molecular dynamics, and relaxations with a learned potential, and not DFT (104 atoms): 101 s on one shared H100.", "relaxations with a learned potential, and not DFT (104 atoms): 1 s on one shared H100.", "rev-vdW-DF2 relaxation of a slab in our DFT code, 5 runs (104 atoms): 65 to 138 s each on 16 vCPUs (AMD EPYC).", "rev-vdW-DF2 single point on a slab in our DFT code, with a search for lower electronic states, 3 runs (104 to 110 atoms): 75 to 559 s each on 16 vCPUs (AMD EPYC).", "a search for a fragment's poses with the learned potential PET-MAD (102 atoms): 256 s on 16 vCPUs (AMD EPYC).", "a search for a step's saddles with the learned potential PET-MAD, 2 runs (102 to 110 atoms): 2,170 to 2,213 s each on 16 vCPUs (AMD EPYC, Intel Xeon).", "a search for a fragment's poses among spectators with the learned potential PET-MAD (110 atoms): 418 s on 16 vCPUs (AMD EPYC).", "rev-vdW-DF2 search for a saddle and its ends in our DFT code, with the learned potential PET-MAD choosing the steps (110 atoms): 13,247 s on 16 vCPUs (Intel Xeon).", "r²SCAN+rVV10 single point on a slab in our DFT code, with a search for lower electronic states, 2 runs (104 to 110 atoms): 242 to 387 s each on 16 vCPUs (AMD EPYC, Intel Xeon).", "optB88-vdW single point on a slab in our DFT code, with a search for lower electronic states, 2 runs (104 to 110 atoms): 56 to 172 s each on 16 vCPUs (AMD EPYC).", "RPBE single point on a slab in our DFT code, with a search for lower electronic states, 2 runs (104 to 110 atoms): 60 to 114 s each on 16 vCPUs (AMD EPYC, Intel Xeon).", "rev-vdW-DF2 force constants of an adsorbate by finite differences in our DFT code (110 atoms): 3,124 s on 16 vCPUs (Intel Xeon)."]}